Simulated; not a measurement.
{"formula": "TiVTe4", "space_group": "C2/m", "property": "plasma frequency and Fermi velocity", "method": {"name": "r²SCAN+rVV10", "program": "The DFT code and BoltzTraP2 26.3.1", "known_error": "In our tests on 28 metals, its plasma frequencies missed the measured ones by 13% in the median and were mostly too high, most of all in the magnets Fe and FeSn, at 1.7 and 2.6 times the measured."}, "notes": ["BoltzTraP2 interpolated the bands from 1275 irreducible k-points. The sums over the Fermi surface are at 300 K, without spin–orbit coupling. The plasma frequency is Drude's, unscreened. All electrons are taken to have one mean free path λ, which isn't calculated. Correlations that make electrons heavier are left out.", "These are the figures of the magnetic order that is given, and can change much with that order.", "The remaining notes are on the crystal's structure and ground state.", "r²SCAN+rVV10 can give a metal moments that are too large, or that the real one lacks, and can choose the wrong order."], "caution": "The crystal's structure or ground state is in some doubt; see the notes after the results.", "values": {"plasma_frequency_eV": 2.24, "rms_fermi_velocity_1e5_m_per_s": 3.37, "resistivity_times_mean_free_path_1e-16_ohm_m2": 39.6, "lowest_plasma_frequency_eV": 1.49, "highest_plasma_frequency_eV": 2.64, "resistivity_times_mean_free_path_along_best_axis_1e-16_ohm_m2": 28.7, "resistivity_times_mean_free_path_along_worst_axis_1e-16_ohm_m2": 91.8}, "structure": {"cell": {"a": 14.683, "b": 3.724, "c": 6.493, "beta": 115.92}, "sites": [["Ti", "2a", 0, 0, 0], ["V", "2d", 0, 0.5, 0.5], ["Te", "4i", 0.1275, 0, 0.4625], ["Te", "4i", 0.371, 0, 0.0393]], "relaxed_in": "r²SCAN+rVV10", "starting_structure": "a calculated one from the Alexandria database"}, "ground_state": {"method": "r²SCAN+rVV10", "program": "dft", "energy_above_hull_meV_per_atom": 48, "magnetic_order": "antiferromagnetic", "kind_of_order_is_decided_in_this_method": false}, "notes_on_the_results": {"notes": ["The plasma frequency is 2.64 eV along b, 2.43 along c and 1.49 normal to the bc plane, with a root mean square of 2.24. On their own k-mesh, these sums have 0.45 states per eV and atom at the Fermi level.", "The resistivity times λ is 28.7 × 10⁻¹⁶ Ω m² along b, 33.4 along c and 91.8 normal to the bc plane, with a harmonic mean of 39.6.", "The remaining notes are on the crystal's structure and ground state.", "The magnetic order is undecided, since the lowest states are too close to rank with confidence."]}, "run_times": {"this_property": ["r²SCAN+rVV10 single point with band energies, 8 runs (12 atoms, 324 k-points, spin-polarised): from 35 s (bands at 320 k-points) to 73 s (bands at 638 k-points) on 16 vCPUs (AMD EPYC), summing to 6.7 min.", "BoltzTraP2, band interpolation and Boltzmann transport, 4 runs (12 atoms, 16 bands): from 4 s (72 irreducible k-points) to 12 s (1,275 irreducible k-points) on 4 vCPUs (AMD EPYC), summing to 24 s.", "Together these used 1.8 vCPU-hours."]}}